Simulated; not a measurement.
{"formula": "Li2CaCrO4", "space_group": "I-42m", "property": "magnetic ground state among collinear orders", "method": {"name": "r²SCAN+U (U = 1 eV on Cr)", "program": "dft", "known_error": "On oxides and halides with a U in our tests, it told rightly whether a magnet has a net moment or is an antiferromagnet in 158 of 184, missed measured ordered moments by 0.3 μB on average, and gave an order to 10 of 11 that really have none. Its competing phases and elements may have used any of our builds. Put on one zero, their energies agreed within 0.13 meV per atom in nine of ten, but about one magnetic run in fifty ended in another state."}, "notes": ["The moments are spins alone, and a site's is that within a sphere whose radius is about 0.4 of its atom's shortest bond.", "In our tests on oxides, the gap in r²SCAN with a U missed measured ones by 0.5 eV on average, and was about as often too wide as too narrow."], "caution": "Some of these results are doubtful; see the notes after them.", "values": {"magnetic_order": "antiferromagnetic", "kind_of_order_is_decided_in_this_method": true, "net_moment_μB_per_formula_unit": 0.0, "site_moments_μB": {"Cr": [1.54, -1.54]}, "list_of_orders": [{"order": "the ground state's order (spins opposed in all of the Cr–Cr pairs at 4.88 Å, none at 5.15 Å and none at 6.51 Å)", "energy_meV_per_magnetic_atom": -2.1}, {"order": "spins opposed in half of the Cr–Cr pairs at 4.88 Å, half at 5.15 Å and all at 6.51 Å", "energy_meV_per_magnetic_atom": -1.1}, {"order": "spins opposed in half of the Cr–Cr pairs at 4.88 Å, none at 5.15 Å and all at 6.51 Å", "energy_meV_per_magnetic_atom": -1.1}, {"order": "spins opposed in half of the Cr–Cr pairs at 4.88 Å, all at 5.15 Å and none at 6.51 Å", "energy_meV_per_magnetic_atom": -0.9}, {"order": "parallel spins", "energy_meV_per_magnetic_atom": 0}]}, "structure": {"cell": {"a": 5.149, "c": 6.512}, "sites": [["Li", "4d", 0, 0.5, 0.25], ["Ca", "2a", 0, 0, 0], ["Cr", "2b", 0, 0, 0.5], ["O", "8i", 0.2029, 0.2029, 0.3483]], "relaxed_in": "r²SCAN+U (U = 1 eV on Cr)", "starting_structure": "a calculated one from the Alexandria database"}, "ground_state": {"method": "r²SCAN+U", "program": "dft", "energy_above_hull_meV_per_atom": 40}, "notes_on_the_results": {"notes": ["By their coarse meshes of k-points, the list's energies can be several meV off.", "Spins are opposed in all of the Cr–Cr pairs at 4.88 Å and in none at 5.15 Å. The spins form alternating (001) layers, 3.3 Å apart.", "This is the lowest state found from seven collinear starts. The list's distances and energies, per Cr, are from rougher runs with fewer k-points, on the structure relaxed from parallel spins. With the full k-points, and relaxed only where that promised a gain, this state lies 2.1 meV per Cr below parallel spins. Relaxing this order promised next to no gain, so its structure is the one to which the parallel start relaxed. The list leaves out further states, from −0.9 up.", "The electrons with a U may settle in several states, and this is the lowest that a search found in this cell."]}}